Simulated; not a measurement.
{"formula": "KTlMo2O8", "space_group": "P-3m1", "property": "refractive index and optical absorption", "method": {"name": "r²SCAN by independent particles, moved to HSE06's gap, without excitons, local fields, phonons or spin–orbit coupling", "program": "dft", "known_error": "In our tests on 54 crystals with direct gaps over 1.2 eV, it missed the refractive index measured below the gap by 3% on average, while Abbe numbers were about a quarter too high, and absorption near the edge was often only half the measured."}, "notes": ["If p, d or f levels of Tl form a band edge, spin–orbit coupling mixes them, which can brighten a weak or forbidden transition, though not one that parity forbids.", "The onsets share the error of HSE06's gap. In our tests on 35 oxides of early transition metals to which it gave over 4 eV, HSE06's gap was always wider than the measured one, mostly an edge of absorption, by 1.0 eV on average.", "The remaining notes are on the crystal's structure and ground state.", "In a wide-gap oxide of Ti, V, Nb, Ta, Mo or W, the gap in r²SCAN is typically 0 to 15% below the measured edge of absorption, by our tests."], "caution": "The crystal's structure or ground state is in some doubt; see the notes after the results.", "values": {"refractive_index_at_long_wavelengths": 1.86, "electronic_permittivity": 3.46, "refractive_index_at_589_nm": 1.9, "refractive_index_at_589_nm_by_polarisation": {"across c": 1.89, "along c": 1.93}, "birefringence_at_long_wavelengths": 0.035, "birefringence_at_589_nm": 0.035, "abbe_number": 27, "onset_of_direct_absorption_at_1_per_μm_eV": 4.84, "onset_above_band_gap_eV": 0.15, "onset_of_direct_absorption_at_10_per_μm_eV": 5.21, "direct_absorption_at_589_nm_per_μm": 0, "efficiency_of_an_ideal_solar_cell_0.5_μm_thick_by_direct_absorption_percent": 0.0}, "structure": {"cell": {"a": 5.906, "c": 7.318}, "sites": [["K", "1a", 0, 0, 0], ["Tl", "1b", 0, 0, 0.5], ["Mo", "2d", "1/3", "2/3", 0.2335], ["O", "2d", "1/3", "2/3", -0.0012], ["O", "6i", 0.1679, 0.8321, 0.309]], "relaxed_in": "r²SCAN", "starting_structure": "a calculated one from the Alexandria database"}, "ground_state": {"method": "r²SCAN", "program": "dft", "energy_above_hull_meV_per_atom": 22, "magnetic_order": "none"}, "notes_on_the_results": {"notes": ["Every transition is moved up by 1.06 eV, which makes the least direct gap 4.70 eV, as in HSE06. That is also its band gap, to within 0.02 eV.", "The transition across r²SCAN's least direct gap, at M, is forbidden or nearly so: its Kane energy 2|p|²/m is under 0.01 eV. The first transition at that point whose mean Kane energy is 1 eV or more lies 1.00 eV higher.", "The polarisations' onsets lie close together: their spread, from where one reaches 1 per μm to where all do, is 0.04 eV.", "Up to 12 eV, the mean ε₂, smoothed by 0.1 eV, has peaks of 7.8 at 6.4 eV and 7.6 at 8.6 eV.", "The remaining notes are on the crystal's structure and ground state.", "Another structure of this formula, one built by analogy with a form of KLaMo₂O₈, in space group C2/c, lies 22 meV per atom below the crystal."]}, "run_times": {"this_property": ["HSE06 single point with band energies (12 atoms, 36 k-points, bands at 3 k-points): 23 s on 16 vCPUs (Intel Xeon).", "r²SCAN single point with independent-particle optics (12 atoms, 100 k-points, 103 bands, k·p interpolation between the k-points): 55 s on 4 vCPUs (Intel Xeon).", "r²SCAN single point with independent-particle optics (12 atoms, 100 k-points, 1 k-point for the optics, 34 empty bands): 18 s on 4 vCPUs (Intel Xeon).", "Together these used 11 vCPU-minutes."]}}